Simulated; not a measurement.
{"formula": "BaTiS3", "space_group": "P6_3/mmc", "property": "surface energy and work function", "of": {"face": "(1 1 -2 1)", "terminations": ["BaS2 (out of BaS3), with Ti at 0.73 Å beneath it as cut", "S (out of BaS3), with Ti at 0.72 Å beneath it as cut"]}, "method": {"name": "r²SCAN on a slab", "program": "dft", "known_error": "In our r²SCAN tests, work functions were 0.2 eV too low on average and up to 0.7 (37 faces of 16 crystals), and five elements' mean surface energies within 21% of measurement; compounds' are untested."}, "notes": ["The surface stress is rough: in our test on one face of a metal, it went from 0.8 to 1.9 N/m with the mesh and the thickness.", "The cut shares one plane's atoms unevenly between the two sides, and a face that ends in a whole plane can have very different values.", "The cut breaks 20.2 Ba–S (3.39 to 3.53 Å), 3.8 Ti–S (2.43 Å) and 1.3 Ti–Ti (2.92 Å) bonds per nm², for the two new faces together.", "The slab's two sides differ, so its energy and stress are their means, and any pair of numbers is in the order of the terminations.", "The slab is bare and stoichiometric. A learned potential (PET-OMat) chose its cut and starting positions, from which r²SCAN relaxed it, with its middle held. A reconstruction may have been missed, and no other thickness was tried.", "The remaining notes are on the crystal's structure and ground state.", "A real form can lie above another if it is made at high pressure or temperature. DFT can also misrank two forms, as r²SCAN puts rutile above anatase, and hcp Co above bcc."], "caution": "Some of these results are doubtful; see the notes after them.", "structure": {"cell": {"a": 6.779, "c": 5.843}, "sites": [["Ba", "2c", "1/3", "2/3", 0.25], ["Ti", "2a", 0, 0, 0], ["S", "6h", 0.8351, 0.6702, 0.25]], "relaxed_in": "r²SCAN", "starting_structure": "a calculated one from the Materials Project", "slab": {"atoms": 40, "thickness_A": 11.7, "surface_cell": {"a": 8.95, "b": 8.95, "gamma": 82.0}}}, "values": {"mean_surface_energy_J_per_m2": 0.43, "work_function_eV": null, "mean_tensile_surface_stress_averaged_over_directions_N_per_m": 0.4, "outer_atoms_move_out_from_slab_middle_A": [{"Ba": -0.56, "S": {"least": -0.03, "greatest": 0.16}}, {"S": -0.06}]}, "ground_state": {"method": "r²SCAN", "program": "dft", "energy_above_hull_meV_per_atom": 13, "magnetic_order": "none"}, "notes_on_the_results": {"notes": ["The crystal has next to no gap, but the slab has one of 0.53 eV, and its Fermi level is taken at the middle of that. So its levels are unreliable, and aren't given as values.", "Relaxing moves S atoms by up to 1.0 Å, so the values are of a face that has rearranged, and may no longer end as it was cut.", "Relaxed in a learned potential, the crystal itself gains a little by distorting, which may have lowered this surface energy by up to 0.03 J/m².", "Another cut of this face gives 0.41 J/m², as the mean of its two sides.", "The remaining notes are on the crystal's structure and ground state.", "The crystal lies 13 meV per atom above another structure of this formula, one from Alexandria in space group Cc.", "The ground state's bands, in r²SCAN, touch or overlap only slightly, and that functional can close a real gap."]}, "run_times": {"this_property": ["The learned potential PET-OMat, first guess at the structure, which DFT may not use (10 atoms): 11 s on 4 vCPUs (AMD EPYC).", "The learned potential PET-OMat, screening and relaxations of candidate slabs, 4 runs (at most 112 atoms): from 43 s (1 face) to 5.0 min (12 faces) on 16 vCPUs (AMD EPYC), summing to 9.7 min.", "r²SCAN relaxation in a fixed cell, 5 runs (cell with vacuum): from 88 s (30 atoms, 36 k-points, 7 steps) to 5.7 min (60 atoms, 12 k-points, 8 steps) on 16 vCPUs (Intel Xeon), summing to 15 min.", "r²SCAN single point, 7 runs: from 29 s (10 atoms, 1,127 k-points) to 2.9 min (40 atoms, 49 k-points, cell with vacuum) on 16 vCPUs (Intel Xeon), summing to 13 min.", "r²SCAN single point, 2 runs (10 atoms): 37 s (1,024 k-points) and 74 s (896 k-points) on 4 vCPUs (AMD EPYC).", "r²SCAN single point with band energies, 5 runs (cell with vacuum): from 76 s (30 atoms, 64 k-points, bands at 13 k-points) to 2.8 min (40 atoms, 49 k-points, bands at 20 k-points) on 16 vCPUs (Intel Xeon), summing to 11 min.", "Together these used 13 vCPU-hours.", "These runs were for 5 cuts of its faces together."]}}